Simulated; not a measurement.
{"formula": "La2W3O12", "space_group": "C2/c", "property": "elastic stiffness", "method": {"name": "r²SCAN, from the stresses under strains of about 1% with the atoms relaxed, at 0 K", "program": "dft", "known_error": "In our tests of r²SCAN on semiconductors and insulators without moments, the bulk modulus was typically 6% from the measured one (167 crystals), and the shear modulus 4%, mostly too high (57)."}, "notes": ["The constants are the independent ones, in Voigt's notation, with x along a and y in the plane of a and b.", "The first three moduli are a polycrystal's, as Hill's means of Reuss's and Voigt's bounds, and they give the sound speeds and the Debye temperature. The hydrostatic bulk modulus is a single crystal's, in the limit of zero pressure. The minimum conductivity is Cahill's estimate of what vibrations alone would carry in the same solid fully disordered, at high temperature, and isn't the crystal's.", "An elastically stable crystal can still have unstable vibrations.", "The values leave out spin–orbit coupling.", "The remaining notes are on the crystal's structure and ground state.", "In a wide-gap oxide of Ti, V, Nb, Ta, Mo or W, the gap in r²SCAN is typically 0 to 15% below the measured edge of absorption, by our tests."], "structure": {"cell": {"a": 7.902, "b": 11.844, "c": 11.719, "beta": 109.43}, "sites": [["La", "8f", 0.1815, 0.1264, 0.0959], ["W", "4e", 0, 0.882, 0.25], ["W", "8f", 0.1544, 0.3537, 0.5466], ["O", "8f", 0.0122, 0.0404, 0.8853], ["O", "8f", 0.0683, 0.3, 0.9616], ["O", "8f", 0.1178, 0.2127, 0.4265], ["O", "8f", 0.1374, 0.4613, 0.4415], ["O", "8f", 0.191, 0.2042, 0.7804], ["O", "8f", 0.2191, 0.4223, 0.6901]], "relaxed_in": "r²SCAN", "starting_structure": "a calculated one from the Materials Project"}, "values": {"bulk_modulus_GPa": 62.5, "shear_modulus_GPa": 30.1, "young_modulus_GPa": 77.9, "poisson_ratio": 0.29, "elastically_stable": true, "elastic_constants_GPa": {"C11": 112, "C12": 33.1, "C13": 42.1, "C22": 104, "C23": 44.3, "C33": 110, "C44": 27.4, "C55": 21.2, "C66": 41.4, "C15": -1.4, "C25": -5.3, "C35": 8.5, "C46": -4.1}, "density_g_per_cm3": 6.56, "hydrostatic_bulk_modulus_GPa": 62.4, "bulk_modulus_bounds_GPa": [62.4, 62.6], "shear_modulus_bounds_GPa": [28.6, 31.7], "universal_anisotropy_index": 0.54, "bulk_over_shear_modulus": 2.07, "young_moduli_along_x_y_z_GPa": [91.9, 79.9, 77.4], "linear_compressibilities_along_x_y_z_per_TPa": [5.45, 5.93, 4.64], "longitudinal_sound_speed_km_per_s": 3.96, "transverse_sound_speed_km_per_s": 2.14, "mean_sound_speed_km_per_s": 2.39, "debye_temperature_K": 287, "minimum_lattice_thermal_conductivity_W_per_m_K": 0.75}, "measured": ["The measured bulk modulus is 63.4 GPa, at room temperature, by x-ray diffraction under pressure, on a powder (Sabalisck et al., Physical Review B, 2014).", "Crystals usually soften as they warm, so a modulus that is measured at room temperature tends to lie below the true one at 0 K.", "Measured: density 6570 kg/m³.", "Measured: density 6570 kg/m³, or 6.57 g/cm³."], "ground_state": {"method": "r²SCAN", "program": "dft", "energy_above_hull_meV_per_atom": 0, "magnetic_order": "none"}, "run_times": {"this_property": ["r²SCAN relaxation in a fixed cell for the elastic constants, 9 runs (34 atoms, 45 k-points): from 29 s (4 steps) to 3.2 min (7 steps) on 16 vCPUs, summing to 16 min."]}}